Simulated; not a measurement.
{"formula": "Yb2S3", "space_group": "Pnma", "property": "magnetic ground state among collinear orders", "method": {"name": "r²SCAN", "program": "dft", "known_error": "On compounds of Ce, Yb and the actinides in our tests, it told rightly whether a magnet has a net moment or is an antiferromagnet in 29 of 41, and gave moments to 30 of 43 that have no magnetic order. Its competing phases and elements may have used any of our builds. Put on one zero, their energies agreed within 0.13 meV per atom in nine of ten, but about one magnetic run in fifty ended in another state."}, "notes": ["The moments are spins alone, and a site's is that within a sphere whose radius is about 0.4 of its atom's shortest bond.", "A label such as Yb1 counts that element's sites, in the structure's order.", "The values with spin–orbit coupling rest on a further run, with no atom moved and the spins started along c. All the others leave it out.", "r²SCAN binds trivalent Yb too weakly, by about 0.6 eV for each Yb atom beyond its usual error, and divalent YbCl₂ by 0.4, in our tests against measurement. It also puts Yb's filled 4f levels too high, which narrows the gap of a compound of divalent Yb or closes it.", "r²SCAN can give a metal moments that are too large, or that the real one lacks, and can choose the wrong order."], "caution": "Some of these results are doubtful; see the notes after them.", "structure": {"cell": {"a": 10.541, "b": 3.834, "c": 10.369}, "sites": [["Yb", "4c", -0.0065, 0.25, 0.1875], ["Yb", "4c", 0.3128, 0.25, -0.0044], ["S", "4c", 0.0478, 0.25, 0.6298], ["S", "4c", 0.2306, 0.25, 0.3062], ["S", "4c", 0.3783, 0.25, 0.557]], "relaxed_in": "r²SCAN", "starting_structure": "a calculated one from the Materials Project"}, "values": {"magnetic_order": "antiferromagnetic", "kind_of_order_is_decided_in_this_method": false, "net_moment_μB_per_formula_unit": 0.0, "site_moments_μB": {"Yb1": [0.67, -0.67], "Yb2": [0.66, -0.66], "S2": [0.04, -0.04]}, "with_spin_orbit": {"sizes_of_spin_moments_μB": {"Yb": 0.59}}, "without_it_on_the_same_k_points": {"sizes_of_spin_moments_μB": {"Yb": 0.67}}, "list_of_orders": [{"order": "the ground state's order (spins opposed in none of the Yb1–Yb2 pairs at 3.80 Å, all of the Yb1–Yb1 pairs at 3.83 Å, all of the Yb1–Yb2 pairs at 5.40 Å, all at 5.48 Å, half of the Yb2–Yb2 pairs at 5.68 Å and none at 7.33 Å)", "energy_meV_per_magnetic_atom": -5.1}, {"order": "spins opposed in all of the Yb1–Yb2 pairs at 3.80 Å, all of the Yb1–Yb1 pairs at 3.83 Å, none of the Yb1–Yb2 pairs at 5.40 Å, all at 5.48 Å, half of the Yb2–Yb2 pairs at 5.68 Å and all at 7.33 Å", "energy_meV_per_magnetic_atom": -4.4}, {"order": "spins opposed in none of the Yb1–Yb2 pairs at 3.80 Å, all of the Yb1–Yb1 pairs at 3.83 Å, all of the Yb1–Yb2 pairs at 5.40 Å, all at 5.48 Å, half of the Yb2–Yb2 pairs at 5.68 Å and all at 7.33 Å", "energy_meV_per_magnetic_atom": -4.2}, {"order": "parallel spins", "energy_meV_per_magnetic_atom": 0}]}, "ground_state": {"method": "r²SCAN", "program": "dft", "energy_above_hull_meV_per_atom": 77}, "notes_on_the_results": {"notes": ["By their coarse meshes of k-points, the list's energies can be several meV off.", "The crystal's relaxation moved far from the starting structure.", "The magnetic order is undecided, since the lowest states are too close to rank with confidence. One of them has a net moment of 0.5 μB per formula unit, and the values are for another. Spins are parallel out to 3.80 Å, and opposed in all of the Yb1–Yb1 pairs at 3.83 Å and in all of the Yb2–Yb2 pairs at 3.83 Å. The spins form (010) layers 1.9 Å apart, two up and two down. The pairs that S bridges at over 140° are Yb–S–Yb at 5.40 Å (156°) and 5.48 Å (160°), all opposed; and Yb–S–Yb at 5.43 Å (155°), all parallel.", "This is the lowest state found from 53 collinear starts. The list's distances and energies, per Yb, are from rougher runs with fewer k-points, on the structure relaxed from parallel spins. With the full k-points, and relaxed only where that promised a gain, this state lies 4.6 meV per Yb below parallel spins. Relaxing this order promised next to no gain, so its structure is the one to which the parallel start relaxed. The list leaves out further states, from −3.8 up.", "With an open 4f shell on Yb, the crystal may really have a gap: in our tests r²SCAN left none in NaYbS₂, to which HSE06 gave 2.2 eV."]}}